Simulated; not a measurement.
{"formula": "Ca2Mg(AsO4)2·2H2O", "space_group": "P2_1/c", "property": "relaxed structure and formation energy", "method": {"name": "r²SCAN", "program": "dft", "known_error": "On oxides and halides in our tests, it missed measured formation enthalpies by 0.07 eV per atom and volumes by 1% on average. Its competing phases and elements may have used any of our builds. Put on one zero, their energies agreed within 0.13 meV per atom in nine of ten, but about one magnetic run in fifty ended in another state."}, "notes": ["A learned potential took the relaxation's first steps, and DFT finished it. No distortion of lower symmetry was looked for, except any that an order of spins or orbitals brings, so the crystal may be unstable against one.", "The hull is built from a list of measured and predicted phases of these elements, in the same method. Most of those were relaxed by a learned potential and then loosely by DFT, which in a few left the potential's cell as it was.", "The formation energy leaves out zero-point energy, which matters with so much hydrogen.", "A label such as H1 counts that element's sites, in the structure's order.", "Our list of phases has no other structure of this formula, so none was compared.", "The relaxed crystal is itself among the listed phases, one from the Materials Project.", "The gap in r²SCAN is typically 20 to 30% too narrow, by our tests."], "structure": {"cell": {"a": 5.795, "b": 12.909, "c": 5.625, "beta": 107.7}, "sites": [["Ca", "4e", 0.4364, 0.1211, 0.7641], ["Mg", "2a", 0, 0, 0], ["H", "4e", 0.1008, 0.2071, 0.9989], ["H", "4e", 0.3007, 0.1497, 0.2005], ["As", "4e", 0.2173, 0.6209, 0.0691], ["O", "4e", 0.0559, 0.1757, 0.503], ["O", "4e", 0.1845, 0.1376, 0.0339], ["O", "4e", 0.2367, 0.5365, 0.8435], ["O", "4e", 0.2784, 0.5539, 0.3424], ["O", "4e", 0.4446, 0.7053, 0.0788]], "relaxed_in": "r²SCAN", "before_relaxation": {"source": "a calculated one from the Materials Project", "space_group": "P2_1/c", "cell": {"a": 5.799, "b": 12.909, "c": 5.632, "beta": 107.69}, "sites": [["Ca", "4e", 0.4353, 0.121, 0.7656], ["Mg", "2a", 0, 0, 0], ["H", "4e", 0.0997, 0.2075, 0.9997], ["H", "4e", 0.2999, 0.1495, 0.2024], ["As", "4e", 0.2184, 0.621, 0.0692], ["O", "4e", 0.0554, 0.1766, 0.5038], ["O", "4e", 0.1833, 0.1376, 0.0355], ["O", "4e", 0.2372, 0.5358, 0.8435], ["O", "4e", 0.2785, 0.5539, 0.3433], ["O", "4e", 0.4477, 0.7052, 0.0789]]}}, "values": {"formation_energy_eV_per_atom": -2.013, "energy_above_hull_meV_per_atom": 0, "cohesive_energy_eV_per_atom": 4.61, "band_gap_eV": 4.95, "gap_is_direct": false, "least_direct_gap_eV": 4.99, "density_g_per_cm3": 3.47, "volume_Å3_per_atom": 10.55, "magnetic_order": "none", "dimensions_of_bonding": 3, "is_polar": false, "nearest_neighbours_Å": {"H–O": 0.99, "As–O": 1.67, "Mg–O": 2.05, "Ca–O": 2.35}, "neighbours": {"Ca": "8 O (7 at 2.35 to 2.53 and 1 at 3.07 Å) [1 more O at 3.52 Å]", "Mg": "6 O (2 at 2.05, 2 at 2.06 and 2 at 2.18 Å) [MgO₆ octahedron, angles 83 to 97°]", "H1": "1 O at 1.01 Å, facing 1 O at 1.54 Å (O–H···O 161°)", "H2": "1 O at 0.99 Å, facing 1 O at 1.77 Å (O–H···O 156°)", "As": "4 O (1 at 1.67 and 3 at 1.70 Å) [AsO₄ tetrahedron, angles 102 to 114°]", "O1": "1 H at 1.54 Å (bonded to another atom), 1 As at 1.67 Å and 1 Ca at 2.35 Å", "O2": "2 H at 0.99 and 1.01 Å (101° apart), 1 Mg at 2.05 Å and 1 Ca at 2.41 Å", "O3": "1 As at 1.70 Å, 1 Mg at 2.06 Å and 2 Ca at 2.42 and 3.07 Å", "O4": "1 As at 1.70 Å, 1 Mg at 2.18 Å and 2 Ca at 2.48 and 2.53 Å", "O5": "1 As at 1.70 Å and 2 Ca at 2.43 and 2.49 Å"}, "shortest_distances_of_other_pairs_Å": {"Ca–As": 3.14, "Ca–Mg": 3.5}, "lowest_mixture_of_other_formulas": [{"formula": "Mg5(HAsO4)2(AsO4)2·10H2O", "space_group": "P-1", "share_of_atoms": 0.478, "formation_energy_eV_per_atom": -1.53, "structure_is_from": "the Materials Project"}, {"formula": "Ca5(AsO4)3(OH)", "space_group": "P6_3", "share_of_atoms": 0.453, "formation_energy_eV_per_atom": -2.474, "structure_is_from": "the Materials Project"}, {"formula": "Mg2(AsO4)(OH)", "space_group": "Pnnm", "share_of_atoms": 0.048, "formation_energy_eV_per_atom": -2.165, "structure_is_by_analogy": true}, {"formula": "CaAs2O6", "space_group": "P-31m", "share_of_atoms": 0.021, "formation_energy_eV_per_atom": -1.935, "structure_is_from": "the Materials Project"}], "energy_above_that_mixture_meV_per_atom": -17}, "measured": ["Measured on Ca2Mg(AsO4)2(H2O)2 (talmessite, P-1): density 3.57 g/cm³ (measured specific gravity).", "Measured on Ca2Mg(AsO4)2(H2O)2 (talmessite, P-1): density 3.5 g/cm³."], "notes_on_the_results": {"notes": ["Through its 8 O, Ca shares edges with 2 Ca, 2 Mg and 2 As, and corners with 2 Ca, 1 Mg and 3 As. Through its 6 O, Mg shares edges with 4 Ca, and corners with 2 Ca and 4 As. Through its 4 O, As shares edges with 2 Ca, and corners with 3 Ca and 2 Mg.", "The formation energy is relative to fcc Ca, hcp Mg, H₂ molecules, black As (not its usual form) and O₂ molecules.", "No moments survive from a start with parallel spins.", "The band gap is indirect, from the zone-boundary point k = (0.5, 0, 0) to Γ. The least direct gap lies at Γ. Here k is in the reciprocal axes of the conventional cell."]}, "run_times": {"relaxation_and_ground_state": ["The learned potential PET-MAD, first guess at the structure, which DFT may not use (38 atoms): 18 s on 4 vCPUs (AMD EPYC).", "r²SCAN single point, 2 runs (38 atoms): 17 s (96 k-points) and 25 s (24 k-points, spin-polarised) on 16 vCPUs (Intel Xeon).", "r²SCAN relaxation (38 atoms, 24 k-points, 5 steps): 25 s on 16 vCPUs (Intel Xeon).", "r²SCAN single point with band energies, 3 runs (38 atoms, 24 k-points): from 9 s (bands at 17 k-points) to 39 s (bands at 87 k-points) on 16 vCPUs (Intel Xeon), summing to 76 s.", "Together these used 39 vCPU-minutes."]}}